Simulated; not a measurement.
{"formula": "Tl4Ce3NpS8", "space_group": "R-3m", "property": "band gap", "method": {"name": "HSE06, without phonons or spin–orbit coupling", "program": "dft", "known_error": "We have no test on such magnets, and in our tests on four magnetic dioxides of actinides HSE06 missed the measured gap by 0.3 eV on average."}, "notes": ["Whether the gap is direct is left open, since the calculated cell is nearly 4 copies of a smaller one, whose bands it folds together.", "Spin–orbit coupling, which is left out, splits a partly filled f shell, and may change this gap markedly.", "The remaining notes are on the crystal's structure and ground state.", "r²SCAN leaves the 4f electron of trivalent Ce at the Fermi level, which can make an insulator a metal. A partly filled 4f shell has several states in r²SCAN, and a calculation can end in one that is up to 0.1 eV per atom above the lowest.", "A partly filled 5f shell has several states in r²SCAN, and a calculation can end in one that is up to 0.1 eV per atom above the lowest, with another gap and another ranking of the magnetic orders.", "The ground state's moments on neptunium are the spins alone, without the orbital moments that spin–orbit coupling brings. The real moments on neptunium, and their order, may be quite different, or they may vanish.", "r²SCAN puts the filled 5f levels of neptunium too high and the empty ones too low, so the real gap may be much wider than r²SCAN's.", "r²SCAN+rVV10 can choose the wrong magnetic order, or give one to a crystal that really has none."], "caution": "The crystal's structure or ground state is in some doubt; see the notes after the results.", "structure": {"cell": {"a": 8.356, "c": 22.13}, "sites": [["Tl", "3a", 0, 0, 0], ["Tl", "9e", 0.5, 0, 0], ["Ce", "9d", 0.5, 0, 0.5], ["Np", "3b", 0, 0, 0.5], ["S", "6c", 0, 0, 0.2357], ["S", "18h", 0.1648, 0.8352, 0.5683]], "relaxed_in": "r²SCAN+rVV10", "starting_structure": "a calculated one from the Alexandria database"}, "values": {"band_gap_eV": 2.35, "gap_type": null, "least_direct_gap_eV": null, "band_gap_with_spin_orbit_eV": null}, "ground_state": {"method": "r²SCAN+rVV10", "program": "dft", "energy_above_hull_meV_per_atom": 1, "band_gap_eV": 0.84, "band_gap_with_spin_orbit_eV": 0.72, "magnetic_order": "ferrimagnetic", "kind_of_order_is_decided_in_this_method": false}, "notes_on_the_results": {"notes": ["HSE06 with spin–orbit coupling isn't set up here for magnets. The change that the coupling makes in r²SCAN+rVV10 would leave a gap of 2.23 eV, but what it does to this partly filled shell there needn't hold in HSE06.", "The remaining notes are on the crystal's structure and ground state.", "The magnetic order is undecided, since the states that were compared may fill their orbitals differently."]}, "run_times": {"this_property": ["HSE06 single point with band energies, 2 runs (16 atoms, 16 k-points, bands at 5 k-points, spin-polarised): 9.2 to 11 min each on 16 vCPUs (Intel Xeon).", "PBEsol+U single point, with its SCF unconverged (16 atoms, 9 k-points, spin-polarised): 7.1 min on 4 vCPUs (Intel Xeon).", "PBEsol+U single point, 2 runs (16 atoms, 9 k-points, spin-polarised): 23 s to 3.9 min each on 4 vCPUs (Intel Xeon).", "PBEsol+U search for the lowest filling of the orbitals (16 atoms, 9 k-points, spin-polarised, light settings): 1.9 min on 4 vCPUs (Intel Xeon).", "Together these used 6.2 vCPU-hours."]}}